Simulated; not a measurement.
{"formula": "Sc3AlN", "space_group": "Cmmm", "property": "orbital make-up of the electronic states", "method": {"name": "r²SCAN, with Löwdin's projections of the states", "program": "our DFT code", "known_error": "In our tests on 61 crystals, our DFT code and VASP agreed within 0.05 eV on a centre and 1 point on a share nine times in ten, but another choice of orbitals often changes a share by 10 to 60% of itself, and typically moves a centre by 0.1 eV, or by 0.3 for an early metal's d and 0.7 for a metal's p."}, "notes": ["Our DFT code projects the states on free atoms' orbitals, made orthogonal by Löwdin's method, and our own script averages over energy, so counts and shares are approximate.", "A shell's centre is the mean energy of the middle 80% of its filled states, over all its element's atoms, and its marks are the means around their 10% and 90% points. Its count includes its share of the bonds, so a formally empty shell has one too.", "What a shell has below the lowest energy that is counted, as in the 2s bands of N, O and F, is left out, so its count can be short.", "Energies are from the Fermi level, and states are counted down to −12 eV. A shell may have gaps between its marks, so its centre is a mean and needn't be a level. Weight in a distant band can pull a mark far out, and the centre too.", "Densities of states are of both spins, and are converged to about 5%, except beside narrow peaks and in dips. Those at the Fermi level are averaged over about 0.1 eV, so beside a steep edge they take in its tail.", "The rest of the states lies in shells that aren't named, such as most elements' outer s, or in no orbital, as between the atoms. Most metals' empty p shells aren't projected on, so their neighbours' counts and shares take in part of that weight.", "The d shell of Sc is wide enough to take in part of the neighbours' states, so its weight in the filled states and at the Fermi level can be too high."], "structure": {"cell": {"a": 6.243, "b": 12.619, "c": 4.387}, "sites": [["Sc", "4e", 0.25, 0.25, 0], ["Sc", "4g", 0.2404, 0, 0], ["Sc", "4j", 0, 0.134, 0.5], ["Al", "4j", 0, 0.3805, 0.5], ["N", "4i", 0, 0.1295, 0]], "relaxed_in": "r²SCAN", "starting_structure": "a calculated one from the Alexandria database"}, "values": {"filled_shells": {"Sc 3d": {"electrons_per_atom": 1.8, "centre_eV": -2.08, "lower_mark_eV": -5.0, "upper_mark_eV": -0.3}, "Al 3p": {"electrons_per_atom": 2.7, "centre_eV": -2.06, "lower_mark_eV": -4.4, "upper_mark_eV": -1.0}, "N 2p": {"electrons_per_atom": 4.2, "centre_eV": -4.42, "lower_mark_eV": -5.4, "upper_mark_eV": -3.4}}, "states_at_the_fermi_level_per_eV_per_atom": 0.53, "mean_states_per_eV_per_atom_in_ranges_from_the_fermi_level": {"−1.5 to 0 eV": 0.49, "−0.3 to 0 eV": 0.46, "0 to 0.3 eV": 0.59, "0 to 1.5 eV": 0.77}, "shares_at_the_fermi_level_percent": {"Sc 3d": 84, "Al 3p": 8, "N 2p": 1, "the rest": 7}, "states_at_the_fermi_level_per_eV_per_atom_of_its_element": {"Sc 3d": 0.75, "Al 3p": 0.22, "N 2p": 0.028}}, "ground_state": {"method": "r²SCAN", "program": "our DFT code", "energy_above_hull_meV_per_atom": 84, "magnetic_order": "none"}, "notes_on_the_results": {"notes": ["Within 1.5 eV of the Fermi level the density of states, per eV and atom and averaged over about 0.1 eV, is highest (1.17) at +1.40 eV. Within 1.5 eV of the Fermi level it is lowest (0.27) at −0.85 eV.", "The remaining notes are on the crystal's structure and ground state.", "The crystal lies 84 meV per atom above another structure of this formula, one built by analogy with a form of Lu₃AlN, in space group Pm-3m."]}, "run_times": {"this_property": ["Our DFT code, r²SCAN single point with density of states (10 atoms, 392 k-points, 2,160-point k-mesh for the density of states): 23 s on 16 vCPUs (AMD EPYC)."]}}